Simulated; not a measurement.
{"formula": "SrCuAs", "space_group": "P-6m2", "property": "relaxed structure and formation energy", "method": {"name": "r²SCAN", "program": "dft", "known_error": "On compounds other than oxides and halides in our tests, it missed measured formation enthalpies by 0.06 eV per atom and volumes by 1.6% on average. Its competing phases and elements may have used any of our builds. Put on one zero, their energies agreed within 0.13 meV per atom in nine of ten, but about one magnetic run in fifty ended in another state."}, "notes": ["A learned potential took the relaxation's first steps, and DFT finished it. No distortion of lower symmetry was looked for, except any that an order of spins or orbitals brings, so the crystal may be unstable against one.", "The hull is built from a list of measured and predicted phases of these elements, in the same method. Most of those were relaxed by a learned potential and then loosely by DFT, which in a few left the potential's cell as it was.", "In our tests the cohesive energies of 22 transition metals missed by 0.4 eV per atom on average, and a compound carries its elements' errors in proportion.", "The states at the Fermi level are averaged over about 0.1 eV.", "The formation energy is relative to fcc Sr (ferromagnetic in r²SCAN, unlike the real metal; the moments lower that metal by about 8 meV per Sr atom), fcc Cu and black As (not its usual form)."], "structure": {"cell": {"a": 4.209, "c": 4.388}, "sites": [["Sr", "1a", 0, 0, 0], ["Cu", "1d", "1/3", "2/3", 0.5], ["As", "1f", "2/3", "1/3", 0.5]], "relaxed_in": "r²SCAN", "before_relaxation": {"source": "a calculated one from the Alexandria database", "space_group": "P-6m2", "cell": {"a": 4.243, "c": 4.414}, "sites": [["Sr", "1a", 0, 0, 0], ["Cu", "1d", "1/3", "2/3", 0.5], ["As", "1f", "2/3", "1/3", 0.5]]}}, "values": {"formation_energy_eV_per_atom": -0.917, "energy_above_hull_meV_per_atom": 27, "cohesive_energy_eV_per_atom": 3.77, "band_gap_eV": 0.0, "states_at_fermi_level_per_eV_per_atom": 0.16, "unenhanced_sommerfeld_coefficient_mJ_per_K2_per_mol_of_atoms": 0.38, "density_g_per_cm3": 5.58, "volume_Å3_per_atom": 22.44, "magnetic_order": "none", "dimensions_of_bonding": 3, "is_polar": false, "nearest_neighbours_Å": {"Cu–As": 2.43, "Sr–Cu": 3.27}, "neighbours": {"Sr": "6 Cu at 3.27 Å and 6 As at 3.27 Å [SrAs₆ trigonal prism]", "Cu": "3 As at 2.43 Å and 6 Sr at 3.27 Å [CuAs₃ trigonal plane]", "As": "3 Cu at 2.43 Å and 6 Sr at 3.27 Å"}, "lowest_mixture_of_other_formulas": [{"formula": "SrAs", "space_group": "P-62m", "share_of_atoms": 0.667, "formation_energy_eV_per_atom": -1.291, "structure_is_from": "the Materials Project"}, {"formula": "Cu", "share_of_atoms": 0.333}], "energy_above_that_mixture_meV_per_atom": -56}, "notes_on_the_results": {"notes": ["Through its 6 As, Sr shares faces with 2 Sr, edges with 6 Sr and 6 Cu, and corners with 12 Sr (Sr–As–Sr 136°) and 6 Cu. Through its 3 As, Cu shares edges with 6 Sr, and corners with 6 Sr and 6 Cu (Cu–As–Cu 120°).", "The crystal lies 27 meV per atom above another structure of this formula, one from the Materials Project in space group P6_3/mmc. That structure has a formation energy of −0.944 eV per atom and 22.3 Å³ per atom, and is listed with 6 atoms in its primitive cell. On its own mesh of k-points, that structure's gap is 0.2 eV in r²SCAN (a full calculation, which looks between those k-points, may find it up to 1 eV narrower, or closed). The Materials Project or the COD lists a sample in that space group.", "No lower state came from starting with parallel spins.", "It has no gap, as the valence and conduction bands overlap, by at least 0.47 eV."]}, "run_times": {"relaxation_and_ground_state": ["The learned potential PET-MAD, first guess at the structure, which DFT may not use (3 atoms): 12 s on 4 vCPUs (Intel Xeon).", "r²SCAN single point, 4 runs (3 atoms): from 7 s (648 k-points, light settings) to 22 s (648 k-points, spin-polarised, light settings) on 4 vCPUs (Intel Xeon), summing to 50 s.", "r²SCAN relaxation (3 atoms, 9×9×9 k-mesh, 4 steps): 24 s on 4 vCPUs (Intel Xeon).", "r²SCAN relaxation (3 atoms, 3,840 k-points, 3 steps): 15 s on 16 vCPUs (Intel Xeon).", "r²SCAN single point with band energies, 3 runs (3 atoms, 900 k-points): from 9 s (bands at 23 k-points) to 28 s (bands at 746 k-points) on 4 vCPUs (Intel Xeon), summing to 65 s.", "Together these used 14 vCPU-minutes."]}}